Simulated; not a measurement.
{"formula": "AlHf3N2", "space_group": "P6_3/mmc", "property": "optical response and colour of a metal", "method": {"name": "r²SCAN", "program": "dft", "known_error": "In our tests on 21 metals, its reflectance near 633 nm missed the measured one by 4 percentage points in the median, but by 19 to 28 in copper, TiN and AuAl₂, and in an earlier test by 38 in VN."}, "notes": ["The spectrum is that of independent particles, without local fields or spin–orbit coupling. The free electrons' damping isn't calculated, but taken as 0.1 eV. The transitions between bands are smeared by 0.1 eV, and their lifetimes, which would smooth peaks and dips, are left out.", "A reflectance is a flat surface's at normal incidence, and the colour is that of its mirror reflection in daylight. They and ε are means over polarisations. The film is free-standing and has that mean ε, and the sunlight is AM1.5G. The sphere is far smaller than the wavelength, and a value for a range is a mean over photon energy.", "The lowest plasmon is taken as the first energy at which ε₁ rises through zero with an ε₂ under 2, or under 5 if that zero is sharp. The strongest peak of energy loss can lie far higher. Over 8 eV ε₁ often grazes zero, so the plasmon can be many eV wide, and another zero could have counted. Its energy hasn't been tested against measurement."], "structure": {"cell": {"a": 3.17, "c": 19.639}, "sites": [["Al", "2b", 0, 0, 0.25], ["Hf", "2a", 0, 0, 0], ["Hf", "4f", "1/3", "2/3", 0.1344], ["N", "4f", "1/3", "2/3", 0.5654]], "relaxed_in": "r²SCAN", "starting_structure": "a calculated one, made by putting other elements into a structure from the Materials Project or the Crystallography Open Database and relaxing it with the learned potential PET-OMat"}, "values": {"unscreened_plasma_energy_of_free_electrons_eV": 2.91, "least_unscreened_plasma_energy_over_polarisations_eV": 2.6, "polarisation_of_plasmon_and_onset": "across c", "lowest_plasmon_eV": 15.92, "interband_onset_eV": null, "reflectance_percent": {"450 nm": 54, "550 nm": 64, "633 nm": 63, "650 nm": 61}, "permittivity_at_633_nm": {"ε1": -1.2, "ε2": 37}, "interband_ε2": {"0.5 eV": 39, "0.75 eV": 40, "1 eV": 23, "1.25 eV": 22, "1.5 eV": 31, "2 eV": 35, "3 eV": 12, "5 eV": 5.5}, "plasmonic_quality_−ε1/ε2_at_633_nm": 0.03, "colour_CIELAB": {"L*": 83, "a*": -2, "b*": 9, "C*": 9}, "sunlight_absorbed_by_an_opaque_piece_percent": 43, "daylight_through_a_10_nm_film_percent": 19, "width_of_hyperbolic_range_eV": 0.0, "absorption_of_a_small_sphere_in_water_um2_per_um3": {"400 to 700 nm": 16, "700 to 1350 nm": 3.9}, "mean_interband_ε2_from_800_to_2500_nm": 30}, "ground_state": {"method": "r²SCAN", "program": "dft", "energy_above_hull_meV_per_atom": 31, "magnetic_order": "none"}, "notes_on_the_results": {"notes": ["The free electrons' plasma energy is 2.91 eV (3.1 across c and 2.6 along c). The plasmon is given for light polarised across c, where the crystal conducts best. That polarisation's ε₁ first rises through zero at 0.49 eV, but with an ε₂ of 36 that is too damped to count as a plasmon. The lowest zero that is sharp, or has little loss, is the plasmon at 15.92 eV.", "Up to 8 eV, the mean ε₂ of the transitions between bands has a local peak of 38 at 1.9 eV. For light polarised across c, the ε₂ of the transitions between bands is already over 1 at 0.3 eV, the lowest energy that is looked at, so no onset is given. A clear window, in which it stays under 1 just above the plasmon, is looked for only where the plasmon lies under 5 eV.", "At 633 nm, by axis, ε is 2.8 + 31i across c and −9.3 + 49i along c. Depending on the polarisation, it reflects 59% across c and 70% along c, a contrast of 11 points.", "The absorption of a small sphere of it in water has no strong, clear peak between 0.5 and 5 eV, but rises to 66 μm² per μm³ by 5 eV. The sphere's plasmon needs ε₁ near −3.5 and a small ε₂.", "From 3.85 eV to 4.66 eV, ε₁ is negative for one polarisation and positive for another, and that is the widest of several such stretches. But to count as hyperbolic it has to be larger in size than ε₂ in both, and no such range is 0.05 eV wide. Within that stretch it comes nearest at 4.48 eV, where ε is −0.96 + 7.0i across c and 2.1 + 5.3i along c."]}, "run_times": {"this_property": ["r²SCAN single point with independent-particle optics (12 atoms, 588 k-points, 83 empty bands): 38 min on 4 vCPUs (AMD EPYC)."]}}